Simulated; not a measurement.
{"formula": "CdCr2S4", "space_group": "Fd-3m", "property": "relaxed structure and ground state", "method": {"name": "revPBE", "program": "dft", "in_general": "The crystal is relaxed with density functional theory in a plane-wave PAW code, using revPBE, a GGA functional, with spin. DFT starts from a learned potential's guess (PET-MAD or PET-OMat) where that lies near the starting structure, and from the starting structure too where the guess goes far. A few collinear magnetic orders are tried wherever a moment survives, and the relaxation keeps the starting symmetry unless such an order lowers it. All this is at 0 K, for perfectly ordered crystals, without zero-point energy, spin–orbit coupling, a Hubbard U or long-range dispersion forces."}, "structure": {"origin_choice": 2, "cell": {"a": 10.398}, "sites": [["Cd", "8a", 0.125, 0.125, 0.125], ["Cr", "16d", 0.5, 0.5, 0.5], ["S", "32e", 0.2662, 0.2662, 0.2662]], "relaxed_in": "revPBE", "starting_structure": "a measured one from the Crystallography Open Database", "before_relaxation": {"space_group": "Fd-3m", "origin_choice": 2, "cell": {"a": 10.217}, "sites": [["Cd", "8a", 0.125, 0.125, 0.125], ["Cr", "16d", 0.5, 0.5, 0.5], ["S", "32e", 0.2643, 0.2643, 0.2643]]}}, "values": {"volume_Å3_per_atom": 20.07, "density_g_per_cm3": 4.07, "formation_energy_eV_per_atom": -0.686, "band_gap_eV": 0.68, "least_direct_gap_eV": 1.01, "magnetic_order": "ferromagnetic", "net_spin_moment_μB_per_formula_unit": 6.0, "largest_atomic_spin_moment_μB": 2.77}, "measured": ["Measured at an unlisted temperature: a = 10.217 Å (Physik (Berlin) 180, 244, 1992; COD 1541138). The relaxed volume is 5.4% larger. In the measured cell, the relaxed fractional coordinates put every atom within 0.04 Å of its measured place."], "notes_on_the_results": {"notes": ["Relaxed CdCr₂S₄: space group Fd-3m, 14 atoms in the primitive cell, 20.07 Å³ per atom, 4.07 g/cm³", "Neighbours: Cd has 4 S at 2.54 Å [CdS₄ tetrahedron]. Cr has 6 S at 2.44 Å [CrS₆ octahedron, angles 82 to 98°]. S has 3 Cr at 2.44 Å and 1 Cd at 2.54 Å. The shortest Cr–Cr distance is 3.68 Å.", "Formation energy: −0.686 eV per atom, from hcp Cd (space group P6_3/mmc), antiferromagnetic bcc Cr (space group Im-3m) and orthorhombic S₈ (space group Fddd).", "Magnetism: ferromagnetic, with a net moment of 6.00 μB per formula unit (μ₀M = 0.498 T). The moments within atomic spheres, whose radii are about 0.4 of each atom's shortest bond and so grow with it, are Cr 2.77, S −0.07 μB.", "This is the lowest state found from six collinear starts. On the structure relaxed from parallel spins, rougher runs with fewer k-points give the states these energies in meV per Cr, by the share of Cr–Cr pairs that are opposed: parallel, 0; 1/4 at 3.68 Å and half at 6.37 Å, +11.8; 1/3 at 3.68 Å and 2/3 at 6.37 Å, +14.7; 2/3 at 3.68 Å and 1/3 at 6.37 Å, +40. With each relaxed and with the full k-points, the best other state lies 11.0 meV per Cr higher. The gap depends on that small lead: on the k-points of the final runs in revPBE, the opposed order at +11.0 meV per Cr has a gap about 0.6 eV wider than this one's. The list leaves out further states, from +49 up.", "Band gap (revPBE): 0.68 eV, from the top of the valence bands at a point near k = (0.58, 0.58, 0) in the majority spin to the bottom of the conduction bands at Γ in the other. The least direct gap within one spin is 1.01 eV, at Γ. Here k is in the reciprocal axes of the conventional cell."]}, "run_times": {"this_calculation": ["revPBE single point, 9 runs: from 6 s (14 atoms, 4×4×4 k-mesh, light settings) to 53 s (28 atoms, 32 k-points, spin-polarised, light settings) on 4 vCPUs, summing to 4.0 min.", "revPBE single point (28 atoms, 64 k-points, spin-polarised): 13 s on 16 vCPUs (AMD EPYC).", "revPBE relaxation (14 atoms, 4×4×4 k-mesh, spin-polarised, 5 steps): 47 s on 4 vCPUs (AMD EPYC).", "revPBE relaxation (28 atoms, 25 k-points, spin-polarised, 4 steps): 55 s on 16 vCPUs (AMD EPYC).", "revPBE single point with band energies, 3 runs (14 atoms, 128 k-points, spin-polarised): from 24 s (bands at 12 k-points) to 33 s (bands at 32 k-points) on 4 vCPUs (AMD EPYC), summing to 85 s.", "Together these used 43 vCPU-minutes."]}}